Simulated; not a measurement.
{"formula": "YFeB", "space_group": "P4/nmm", "property": "magnetic ground state among collinear orders", "method": {"name": "r²SCAN+rVV10", "program": "dft", "known_error": "On metals of V to Ni other than oxides and halides in our tests, it told rightly whether a magnet has a net moment or is an antiferromagnet in 82 of 96, made strong magnets' net moments 14% too large on average, and gave moments to 13 of 22 that have no magnetic order. Its competing phases and elements may have used any of our builds. Put on one zero, their energies agreed within 0.13 meV per atom in nine of ten, but about one magnetic run in fifty ended in another state."}, "notes": ["The moments are spins alone, and a site's is that within a sphere whose radius is about 0.4 of its atom's shortest bond.", "Moments that are too large can reverse the polarisation's sign, as they do in iron.", "r²SCAN puts the magnetic metals Cr, Fe and Co too low in energy beside many of their compounds, so one that has been made can seem unstable, most of all where that element is among its competing phases.", "In our tests, without rVV10, r²SCAN made most magnetic metals' net moments too large, a few by over half. A weak moment can be several times too large, and even a large one may not be real."], "caution": "Some of these results are doubtful; see the notes after them.", "structure": {"origin_choice": 2, "cell": {"a": 3.433, "c": 8.01}, "sites": [["Y", "2c", 0.25, 0.25, 0.3078], ["Fe", "2a", 0.75, 0.25, 0], ["B", "2c", 0.25, 0.25, 0.8516]], "relaxed_in": "r²SCAN+rVV10", "starting_structure": "a calculated one, made by putting other elements into a structure from the Materials Project or the Crystallography Open Database and relaxing it with the learned potential PET-OMat"}, "values": {"magnetic_order": "ferromagnetic", "kind_of_order_is_decided_in_this_method": false, "net_moment_μB_per_formula_unit": 1.63, "magnetisation_T": 0.4, "site_moments_μB": {"Fe": 1.77, "B": -0.13}, "spin_polarisation_at_fermi_level_percent": -33, "list_of_orders": [{"order": "parallel spins", "energy_meV_per_magnetic_atom": 0}, {"order": "spins opposed in none of the Fe–Fe pairs at 2.43 Å and all at 8.01 Å", "energy_meV_per_magnetic_atom": 1.5}, {"order": "spins opposed in 1/4 of the Fe–Fe pairs at 2.43 Å and all at 8.01 Å", "energy_meV_per_magnetic_atom": 103}, {"order": "spins opposed in 1/4 of the Fe–Fe pairs at 2.43 Å and none at 8.01 Å", "energy_meV_per_magnetic_atom": 105}, {"order": "spins opposed in all of the Fe–Fe pairs at 2.43 Å and none at 8.01 Å", "energy_meV_per_magnetic_atom": 260}]}, "ground_state": {"method": "r²SCAN+rVV10", "program": "dft", "energy_above_hull_meV_per_atom": 19}, "notes_on_the_results": {"notes": ["By their coarse meshes of k-points, the list's energies can be several meV off.", "The polarisation is averaged over about 0.1 eV, and is negative since it favours the minority spin.", "The magnetic order is undecided, since the lowest states are too close to rank with confidence. One of them has opposed spins and no net moment, and the values are for another.", "No state is clearly lower than this one, of those found from 22 collinear starts. The list's distances and energies, per Fe, are from rougher runs with fewer k-points, on the structure relaxed from parallel spins. With the full k-points, and relaxed only where that promised a gain, the best other state lies 0.1 meV per Fe lower. That is so slight that parallel spins are shown by convention. The list leaves out further states, from +140 up."]}}